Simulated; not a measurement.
{"formula": "Ba5In4Te4S7", "space_group": "Imm2", "property": "relaxed structure and ground state", "method": {"name": "r²SCANh", "program": "dft", "in_general": "The crystal is relaxed with density functional theory in a plane-wave PAW code, using r²SCANh, a hybrid of r²SCAN with a tenth of exact exchange, with spin. DFT starts from a learned potential's guess (PET-MAD or PET-OMat) where that lies near the starting structure, and from the starting structure too where the guess goes far. A few collinear magnetic orders are tried wherever a moment survives, and the relaxation keeps the starting symmetry unless such an order lowers it. All this is at 0 K, for perfectly ordered crystals, without zero-point energy, spin–orbit coupling, a Hubbard U or long-range dispersion forces. Here r²SCAN relaxes each crystal first and searches its magnetic orders. r²SCANh then relaxes it again on a coarser k-mesh, and its energy is corrected to the usual mesh by the change that r²SCAN shows between the two. That leaves an error of about 2 meV per atom in an insulator, and up to 20 in a metal. Where both functionals give a crystal no moments and a gap of over 0.15 eV, and r²SCAN shows that the coarser mesh displaces its structure, that is corrected in the same way.", "caveats": ["Spin–orbit coupling, which is left out, may narrow this gap. In our tests on 257 tellurides, pooled over methods from PBE and r²SCAN to hybrids and G₀W₀, it took 0.2 eV off the gap in the median, and up to 0.6."]}, "values": {"volume_Å3_per_atom": 32.23, "density_g_per_cm3": 4.84, "formation_energy_eV_per_atom": -1.608, "band_gap_eV": 2.2, "least_direct_gap_eV": 2.2, "magnetic_order": "none"}, "structure": {"cell": {"a": 4.404, "b": 39.444, "c": 7.423}, "sites": [["Ba", "2a", 0, 0, 0], ["Ba", "4d", 0, 0.1134, 0.1501], ["Ba", "4d", 0, 0.1841, 0.6497], ["In", "4d", 0, 0.3022, 0.6278], ["In", "4d", 0, 0.4463, 0.0088], ["Te", "4d", 0, 0.0886, 0.6484], ["Te", "4d", 0, 0.24, 0.0633], ["S", "2b", 0, 0.5, 0.1817], ["S", "4d", 0, 0.3413, 0.8807], ["S", "4d", 0, 0.3472, 0.3983], ["S", "4d", 0, 0.4478, 0.677]], "relaxed_in": "r²SCANh", "starting_structure": "a measured one from the Crystallography Open Database", "before_relaxation": {"space_group": "Imm2", "cell": {"a": 4.376, "b": 39.11, "c": 7.345}, "sites": [["Ba", "2a", 0, 0, 0], ["Ba", "4d", 0, 0.1141, 0.1521], ["Ba", "4d", 0, 0.1851, 0.652], ["In", "4d", 0, 0.3017, 0.6329], ["In", "4d", 0, 0.4457, 0.0138], ["Te", "4d", 0, 0.0891, 0.6554], ["Te", "4d", 0, 0.2405, 0.0737], ["S", "2b", 0, 0.5, 0.1836], ["S", "4d", 0, 0.3414, 0.8857], ["S", "4d", 0, 0.3464, 0.3995], ["S", "4d", 0, 0.4477, 0.6741]]}}, "measured": ["Measured at an unlisted temperature: a = 4.376 Å, b = 39.110 Å and c = 7.345 Å (Tan et al., Dalton Transactions, 2015; COD 7034476). The relaxed volume is 2.6% larger. In the measured cell, the relaxed fractional coordinates put every atom within 0.06 Å of its measured place."], "notes_on_the_results": {"notes": ["Relaxed Ba₅In₄Te₄S₇: space group Imm2, 20 atoms in the primitive cell, 32.23 Å³ per atom, 4.84 g/cm³", "Neighbours: Ba1 has 6 S (2 at 3.23 and 4 at 3.29 Å) and 2 Te at 4.36 Å. Ba2 has 6 S (2 at 3.27, 2 at 3.28 and 2 at 3.31 Å) and 2 Te at 3.83 and 3.85 Å. Ba3 has 4 S (2 at 3.13 and 2 at 3.14 Å) and 4 Te (3 at 3.77 and 1 at 3.78 Å). In1 has 2 S at 2.43 and 2.46 Å (94° apart) and 2 Te at 2.80 Å [InS₂Te₂, with angles of 94, 104, 108 and 121°]. In2 has 2 S at 2.46 and 2.48 Å (120° apart) and 2 Te at 2.79 Å [InS₂Te₂ tetrahedron, angles 103 to 120°]. Te1 has 2 In at 2.79 Å (104° apart) and 4 Ba (3 at 3.77 to 3.85 and 1 at 4.36 Å). Te2 has 2 In at 2.80 Å (104° apart) and 3 Ba (2 at 3.77 and 1 at 3.78 Å). S1 has 2 In at 2.48 Å (118° apart) and 2 Ba at 3.23 Å. S2, S3 and S4 have 1 In at 2.43 to 2.46 Å and 4 Ba at 3.13 to 3.31 Å. The shortest Ba–In distance is 3.99 Å.", "Formation energy: −1.608 eV per atom, from bcc Ba (space group Im-3m), tetragonal In (space group I4/mmm), trigonal Te (space group P3_121) and orthorhombic S₈ (space group Fddd).", "Magnetism: no moments.", "r²SCAN had relaxed the crystal to 32.35 Å³ per atom.", "Band gap (r²SCANh): 2.20 eV, direct, at Γ. The valence bands are as high at the zone-boundary point k = (0, 1, 0), to within 0.01 eV. Spin–orbit coupling, which is left out, may narrow this gap. In our tests on 257 tellurides, pooled over methods from PBE and r²SCAN to hybrids and G₀W₀, it took 0.2 eV off the gap in the median, and up to 0.6. On this structure r²SCAN's gap is 1.69 eV, and direct. Here k is in the reciprocal axes of the conventional cell."]}, "run_times": {"this_calculation": ["r²SCAN single point, 2 runs (20 atoms, 15 k-points): 21 s and 45 s (spin-polarised) on 4 vCPUs.", "r²SCAN single point, 2 runs (20 atoms, 80 k-points): 13 to 30 s each on 16 vCPUs (AMD EPYC).", "r²SCAN relaxation (20 atoms, 15 k-points, 7 steps): 21 s on 16 vCPUs (Intel Xeon).", "r²SCANh relaxation (20 atoms, 15 k-points, 6 steps): 40 s on 32 vCPUs (AMD EPYC).", "r²SCAN single point with band energies (20 atoms, 15 k-points, bands at 38 k-points): 15 s on 16 vCPUs (AMD EPYC).", "r²SCAN single point with band energies (20 atoms, 15 k-points, bands at 8 k-points): 25 s on 4 vCPUs (Intel Xeon).", "r²SCANh single point with band energies (20 atoms, 15 k-points, bands at 3 k-points): 52 s on 16 vCPUs (AMD EPYC).", "Together these used 62 vCPU-minutes."]}}